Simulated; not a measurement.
{"formula": "CaTa2O6", "space_group": "Pnma", "property": "core-level binding energy in X-ray photoemission", "of": {"line": "Ta 4f7/2"}, "method": {"name": "HSE06 without the valence electrons' spin–orbit coupling, with a core electron taken out of one atom in a supercell of 72 atoms, and the valence electrons relaxed (ΔSCF)", "program": "dft", "known_error": "In our tests without moments, this calculation in HSE06 put 15 measured lines of elements past Ti too low by 0.4 to 2.8 eV, so only differences between one element's crystals should be set against measurements."}, "notes": ["The hole leaves the supercell charged. The DFT code adds 0.46 eV for its periodic images, with the electrons' permittivity of 4.1 to 4.9 that it gives in r²SCAN.", "Counted from the valence band's top, an energy tells as much of that top as of the atom's charge, and a spectrum that is counted from the Fermi level would lie higher.", "By the DFT code's own estimate, its PAW data for the atom with the hole could move these energies by up to 0.25 eV.", "The energies are the calculation's own, with no measured line to set their scale. In the supercell, the DFT code's search for a lower state of the electrons was off. Satellites, vibrations and surfaces are left out.", "The remaining notes are on the crystal's structure and ground state.", "In a wide-gap oxide of Ti, V, Nb, Ta, Mo or W, the gap in r²SCAN is typically 0 to 15% below the measured edge of absorption, by our tests."], "values": {"binding_energy_from_the_valence_band_top_eV": 22.41, "counted_from": "the valence band's top"}, "structure": {"cell": {"a": 11.093, "b": 7.505, "c": 5.363}, "sites": [["Ca", "4c", 0.0419, 0.25, 0.0416], ["Ta", "8d", 0.1411, 0.5056, 0.538], ["O", "4c", 0.1449, 0.25, 0.4479], ["O", "4c", 0.378, 0.25, 0.1631], ["O", "8d", 0.0241, 0.5406, 0.2712], ["O", "8d", 0.2122, 0.061, 0.8704]], "relaxed_in": "r²SCAN", "starting_structure": "a measured one from the Crystallography Open Database"}, "ground_state": {"method": "r²SCAN", "program": "dft", "energy_above_hull_meV_per_atom": 0, "magnetic_order": "none"}, "notes_on_the_results": {"notes": ["The same calculation in plain r²SCAN gives 23.52 eV. Part of that difference is the core's own, and alike in all of the element's crystals."]}, "run_times": {"this_property": ["HSE06 single point (36 atoms, 16 k-points): 89 s on 16 vCPUs (AMD EPYC).", "r²SCAN DFPT permittivity and Born charges with their ground state (36 atoms, 24 k-points, 128-point k-mesh for the field's response in a reduced basis): 7.5 min on 16 vCPUs (Intel Xeon).", "pydefect, image-charge correction: 1 s on 4 vCPUs (Intel Xeon).", "HSE06 ΔSCF core-level binding energy from a ground state and a spin-polarised core-hole run (72 atoms, 8 k-points): 23 min on 32 vCPUs (AMD EPYC).", "r²SCAN single point (36 atoms, 16 k-points): 9 s on 4 vCPUs (AMD EPYC).", "r²SCAN ΔSCF core-level binding energy from a ground state and a spin-polarised core-hole run (72 atoms, 8 k-points): 2.5 min on 16 vCPUs (Intel Xeon).", "Together these used 15 vCPU-hours."]}}